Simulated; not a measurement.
{"property": "formation energy and charge levels of a defect in a 2D semiconductor or insulator", "host": "monolayer MoTe₂ (2H)", "formula": "MoTe2", "defect": "an interstitial of Re inside the layer", "symbol": "Re_i", "series": ["Interstitials in monolayer MoTe₂, with what is put in changing", "Monolayers with Re as an interstitial, with the host changing"], "method": "Plane-wave PAW DFT in our DFT code, on a free-standing monolayer that repeats only in its plane, with no symmetry and no vibrations. r²SCAN+rVV10 made 110 rough relaxations in a cell of 36 sites at one k-point, from different sites, remade bonds, random moves and net spins, and from the lowest neutral shapes among 120 relaxations in a learned potential. The search had no starts from the learned potential PET-MAD. In 3,051 other cases its starts gave a neutral form over 0.1 eV (4% of a typical gap) below the other first starts' in 1.0%, and such a form of another defect in 2.4%. That test covered only neutral states. r²SCAN+rVV10 relaxed the lowest few at each charge in the main cell of 108 sites at Γ, and HSE06, which has no dispersion here, relaxed the lowest few of those, and each charge's shape at the next. r²SCAN+rVV10 also tried HSE06's lowest. rev-vdW-DF2 relaxed only r²SCAN+rVV10's lowest, or failing that HSE06's. Each of these three functionals has its own lattice, which is held. Forces were brought under 0.025 eV/Å. The charges from −2 to +2 were tried. The screened hybrid is a single point on HSE06's structure. It is r²SCAN with a share of exact exchange that follows the sheet's calculated screening, from 5% at short range to 100% at long range. Spin–orbit coupling is only in the values that name it, which are single points with any moment along the normal. Each listed charge's lowest state in the main cell was tested by our DFT code's search for lower electronic states. A charged cell is corrected to a lone defect by our own form of the dielectric-slab correction (after Komsa and others, Phys. Rev. X 4, 031044), with r²SCAN+rVV10's static polarisabilities and the far atoms' potentials.", "lab_check_and_known_error": "This kind missed its lab check for levels, sites and ionisation energies, and passed it for the type of doping. The levels were measured by tunnelling in Mo and W dichalcogenides on substrates, while these sheets are free, and are themselves uncertain by 0.1 to 0.35 eV. With spin–orbit shifts added, HSE06's one-electron levels missed 21 measured depths by 0.30 eV on average (14% of the gap, against a mark of 10%), mostly by being shallower, and ordered 87% of clearly different pairs rightly. Its charge transition levels missed 12 by 0.29 eV (15%), the screened hybrid's by 0.27 (14%), and both ordered only 55% rightly. HSE06 had the measured type of doping in 24 of 26 cases, and the site, shape or spin in 10 of 14, some of them measured on thicker crystals, and two hosts' ionisation energies missed by 3% on average. Before doubtful measurements were set aside those were 25 of 29, 10 of 15 and, for three hosts, 6%. No formation energy was checked against a measurement. In r²SCAN+rVV10, and mostly in Mo and W dichalcogenides, a cell about twice as large moved formation energies and levels by 0.02 eV on average (under 1% of the mean energy or gap), though a shallow carrier's can move by 0.2. In that functional VASP repeated 49 formation energies to 0.02 eV on average (0.7% of their mean size), and 99 levels to under 0.01 eV (0.3% of the gap). In 59 cases from across this kind, a search with three times the starts found an HSE06 state that was over 0.1 eV lower (4% of a typical gap) at 10 of 195 charges, by up to 0.85 eV, though at none in a Mo or W dichalcogenide.", "definitions": "A defect counts as named while its guests stay near their sites and no other atom leaves its own by most of a bond. Other defects of the same atoms, such as swaps, weren't searched in full. Charge transition levels are thermodynamic, between the lowest shapes and spins found at each charge, and include the weakly screened energy of charging a sheet in vacuum. Of the band gaps, only the screened hybrid's and G₀W₀'s have that energy too, so a level just beyond another method's edge (a negative depth) can be inside a free sheet's gap. The screened hybrid's depths can be a few tenths of an eV too large, as its gap is mostly wider than G₀W₀'s and lacks spin–orbit coupling. A substrate or a dielectric would narrow the gap, and make donors and acceptors shallower. A carrier spreads over the cell if its mean weight on the outer half of the atoms is over 60% of that on all. A charge that is only such a carrier isn't counted, and a method that doesn't hold a charge has no value for its levels. A defect that is positive at mid-gap acts as a donor, and one that is negative as an acceptor, while a neutral one may still be a deep trap. There two charges are given where a level lies within 0.1 eV, and a neutral defect's spread carrier counts as given up. The screening length is 2π times the in-plane polarisability. One-electron levels are Kohn–Sham eigenvalues above that method's valence band, aligned by the far atoms with no charge correction. They're among the ten bands on either side of the last filled one, less those that spread over the cell. Without spin or spin–orbit coupling each holds two electrons. HSE06's solid reservoirs have r²SCAN+rVV10's cells, which are scaled to its own minimum unless they hold layers, chains or molecules. In a limit that is rich in one of the host's elements, the monolayer sets the other's, and no further compound is considered. A method in which the monolayer is unstable against its elements has no such limits. Heights count from the bent sheet, and nearest atoms are in Å from the defect's middle, with z along the normal. Moments are Hirshfeld's. A small v is a vacancy.", "notes": ["HSE06 suits metals poorly, so its formation energies that rest on metallic Re are less sure, though the levels don't rest on that. In HSE06, r²SCAN+rVV10 and rev-vdW-DF2 that metal has a cohesion of about 6.8, 8.0 and 8.1 eV an atom.", "Re_i(+1) has opposed moments in HSE06, which favours them, so it may be a broken-symmetry stand-in for the true spin state. Its largest moment is 0.6 μB there, and 0.0 in r²SCAN+rVV10.", "Re_i(0) has opposed moments in HSE06, which favours them, so it may be a broken-symmetry stand-in for the true spin state. Its largest moment is 0.6 μB there, and 0.4 in r²SCAN+rVV10.", "Re_i(-1) has another spin within 0.05 eV in HSE06, so its spin is undecided.", "Re_i(-1) has opposed moments in HSE06, which favours them, so it may be a broken-symmetry stand-in for the true spin state. Its largest moment is 0.8 μB there, and 0.6 in r²SCAN+rVV10.", "Re_i(-2) has another spin within 0.05 eV in HSE06, so its spin is undecided.", "Re_i(-2) has opposed moments in HSE06, which favours them, so it may be a broken-symmetry stand-in for the true spin state. Its largest moment is 0.9 μB there, and 0.7 in r²SCAN+rVV10.", "In the screened hybrid the charge +2 is stable over less than 0.15 eV, which is within the method's error."], "host_values": {"lattice_constants_Å": {"HSE06": [3.512], "r²SCAN+rVV10": [3.54], "rev-vdW-DF2": [3.538]}, "bonds_in_HSE06_Å": {"Mo–Te": [2.7]}, "band_gap_eV": {"HSE06": 1.57, "screened hybrid": 1.9, "r²SCAN+rVV10": 1.17, "rev-vdW-DF2": 1.11, "r²SCAN+rVV10 with spin–orbit coupling": 1.04, "G₀W₀ from r²SCAN, on HSE06's structure": 1.67}, "valence_band_from_the_vacuum_eV": {"HSE06": -5.22, "screened hybrid": -5.4, "r²SCAN+rVV10": -5.08, "rev-vdW-DF2": -5.08, "r²SCAN+rVV10 with spin–orbit coupling": -4.95}, "static_screening_length_in_r²SCAN+rVV10_Å": 67.6, "carriers_trapped_by_the_perfect_sheet": {"about": "In the same cells and methods, the sheet with no defect was searched for a pair of holes or of electrons that traps itself, from joined atoms and broken bonds, and in HSE06 for a single carrier, from a few distortions. A positive depth means that they are lower trapped than in the band, and a negative one that the state is metastable. No barrier to trapping was calculated, and none of this was checked against a measurement.", "states": [{"carriers": "an electron", "structure_in_HSE06": "No bond is made or broken. The largest moment is 0.78 μB, on Mo.", "transition": "(0/-1)", "below_the_conduction_band_eV": {"HSE06": -0.06, "screened hybrid": 0.02}}, {"carriers": "two electrons", "structure_in_HSE06": "No bond is made or broken. The largest moment is 0.80 μB, on Mo.", "transition": "(0/-2)", "below_the_conduction_band_eV": {"HSE06": -0.33, "screened hybrid": -0.24}}]}, "formation_energy_eV_per_formula_unit": {"HSE06": -1.0, "r²SCAN+rVV10": -0.66, "rev-vdW-DF2": -0.53}}, "formation_energy_when_neutral_eV": {"from hcp Re": {"HSE06": 2.55, "r²SCAN+rVV10": 2.84, "rev-vdW-DF2": 2.88}}, "energy_released_as_the_free_neutral_atom_joins_the_sheet_eV": {"HSE06": 4.28, "r²SCAN+rVV10": 5.12, "rev-vdW-DF2": 5.2}, "charge_with_the_Fermi_level_at_mid_gap": {"HSE06": "0", "screened hybrid": "0", "r²SCAN+rVV10": "0", "rev-vdW-DF2": "0"}, "charges_stable_within_the_gap": {"HSE06": [1, 0, -1], "screened hybrid": [2, 1, 0, -1]}, "charge_transition_levels": [{"transition": "(+2/+1)", "from_the_vacuum_eV": {"HSE06": -5.39, "screened hybrid": -5.35, "r²SCAN+rVV10": -5.42, "rev-vdW-DF2": -5.52, "r²SCAN+rVV10 with spin–orbit coupling": -5.39}, "above_the_valence_band_eV": {"HSE06": -0.18, "screened hybrid": 0.05, "r²SCAN+rVV10": -0.34, "rev-vdW-DF2": -0.44, "r²SCAN+rVV10 with spin–orbit coupling": -0.45}, "below_the_conduction_band_eV": {"HSE06": 1.75, "screened hybrid": 1.85, "r²SCAN+rVV10": 1.51, "rev-vdW-DF2": 1.55, "r²SCAN+rVV10 with spin–orbit coupling": 1.49}}, {"transition": "(+1/0)", "from_the_vacuum_eV": {"HSE06": -4.65, "screened hybrid": -4.63, "r²SCAN+rVV10": -4.67, "rev-vdW-DF2": -4.69, "r²SCAN+rVV10 with spin–orbit coupling": -4.64}, "above_the_valence_band_eV": {"HSE06": 0.57, "screened hybrid": 0.77, "r²SCAN+rVV10": 0.41, "rev-vdW-DF2": 0.39, "r²SCAN+rVV10 with spin–orbit coupling": 0.31}, "below_the_conduction_band_eV": {"HSE06": 1.0, "screened hybrid": 1.13, "r²SCAN+rVV10": 0.77, "rev-vdW-DF2": 0.72, "r²SCAN+rVV10 with spin–orbit coupling": 0.73}}, {"transition": "(0/-1)", "from_the_vacuum_eV": {"HSE06": -4.05, "screened hybrid": -4.01, "r²SCAN+rVV10": -4.06, "rev-vdW-DF2": -4.04, "r²SCAN+rVV10 with spin–orbit coupling": -4.04}, "above_the_valence_band_eV": {"HSE06": 1.16, "screened hybrid": 1.39, "r²SCAN+rVV10": 1.01, "rev-vdW-DF2": 1.04, "r²SCAN+rVV10 with spin–orbit coupling": 0.9}, "below_the_conduction_band_eV": {"HSE06": 0.41, "screened hybrid": 0.51, "r²SCAN+rVV10": 0.16, "rev-vdW-DF2": 0.06, "r²SCAN+rVV10 with spin–orbit coupling": 0.13}}, {"transition": "(-1/-2)", "from_the_vacuum_eV": {"HSE06": -3.49, "screened hybrid": -3.4, "r²SCAN+rVV10": -3.45, "rev-vdW-DF2": -3.39, "r²SCAN+rVV10 with spin–orbit coupling": -3.43}, "above_the_valence_band_eV": {"HSE06": 1.73, "screened hybrid": 2.0, "r²SCAN+rVV10": 1.62, "rev-vdW-DF2": 1.69, "r²SCAN+rVV10 with spin–orbit coupling": 1.51}, "below_the_conduction_band_eV": {"HSE06": -0.16, "screened hybrid": -0.09, "r²SCAN+rVV10": -0.45, "rev-vdW-DF2": -0.58, "r²SCAN+rVV10 with spin–orbit coupling": -0.47}, "notes_on_the_results": {"caution": ["In HSE06 and the screened hybrid the perfect sheet's own level for trapped electrons is deeper than this one or within 0.2 eV of it, so in this step the defect holds them little better, if at all."]}}], "agreement_of_the_methods": "HSE06, r²SCAN+rVV10 and rev-vdW-DF2 agree on the sign of the formation energy from the elements, and span 0.33 eV, or 11% of the largest. HSE06, screened hybrid, r²SCAN+rVV10 and rev-vdW-DF2 agree on its charge at mid-gap. From the vacuum, the 4 functionals' (+2/+1) levels span 0.17 eV, or 11% of HSE06's gap. From the vacuum, the 4 functionals' (+1/0) levels span 0.06 eV, or 4% of HSE06's gap. From the vacuum, the 4 functionals' (0/-1) levels span 0.05 eV, or 3% of HSE06's gap. From the vacuum, the 4 functionals' (-1/-2) levels span 0.10 eV, or 6% of HSE06's gap.", "states": [{"charge": 2, "method": "HSE06", "net_spin_μB": 1, "structure": "One Mo lies in the sheet's middle plane, in a hollow, with 2 Mo at 2.59 and 2.62 Å, 6 Te at 2.70 (×2), 2.72 (×2) and 2.84 (×2) Å and 1 Re at 2.87 Å. One Re lies in the sheet's middle plane, in a hollow, with 3 Mo at 2.58, 2.61 and 2.87 Å and 6 Te at 2.67 (×2), 2.70 (×2) and 2.79 (×2) Å. A site of Mo is empty, and around it Te–Te is 3.41, 3.53, 3.63 (×2), 3.71, 3.80 (×2) and 3.86 (×2) Å, against 3.51 and 3.57 Å in the perfect sheet.", "largest_moments_μB": ["Mo 0.54", "Mo 0.46", "Mo 0.18", "Mo -0.10", "Mo -0.09"], "Bader_charges_e": ["Mo +0.61", "Re +0.05"], "one_electron_levels_in_the_gap_eV": {"HSE06": ["0.97: up, empty, 63% on Mo, 31% on Te, 6% on Re", "1.10: up, empty, 48% on Mo, 30% on Te, 22% on Re", "1.24: up, empty, 72% on Mo, 24% on Te", "1.32: up, empty, 68% on Mo, 27% on Te, 6% on Re", "1.47: up, empty, 71% on Mo, 27% on Te", "0.92: down, empty, 70% on Mo, 28% on Te", "1.04: down, empty, 61% on Mo, 31% on Te, 8% on Re", "1.10: down, empty, 48% on Mo, 30% on Te, 22% on Re", "1.28: down, empty, 75% on Mo, 22% on Te", "1.32: down, empty, 68% on Mo, 27% on Te, 6% on Re"], "r²SCAN+rVV10 with spin–orbit coupling": ["0.41: empty", "0.56 (×2): empty", "0.62 (×2): empty", "0.76 (×2): empty", "0.80 (×2): empty", "1.02: empty"]}, "charge_correction_eV": 2.59, "nearest_atoms": ["Mo 1.42 0.27 0.00", "Re -1.44 0.33 0.00", "Mo -1.65 2.90 0.00", "Mo 1.68 2.85 0.00", "Mo -3.77 -0.85 0.00", "Mo 3.79 -0.86 0.00", "Te -1.78 -1.69 1.71", "Te -1.78 -1.69 -1.71", "Te 1.85 -1.72 1.77", "Te 1.85 -1.72 -1.77", "Te 0.00 1.66 -1.86", "Te 0.00 1.66 1.86", "Te -3.39 1.39 1.70", "Te -3.39 1.39 -1.70", "Te 3.43 1.38 1.69", "Te 3.43 1.38 -1.69", "Mo 1.83 -3.79 0.00", "Mo -1.78 -3.80 0.00"], "next_states_found": [{"higher_by_eV": {"HSE06": 0.23}, "net_spin_μB": 1, "structure": "One Re lies in the sheet's middle plane, in a hollow, with 3 Mo at 2.48 and 2.53 (×2) Å and 6 Te at 2.69 (×4) and 2.74 (×2) Å. Of the host's atoms, these have drawn together: Mo–Mo from 3.51 to 3.07 Å (×2), Mo–Mo from 3.51 to 3.13 Å (×2) and Mo–Mo from 3.51 to 3.16 Å (×2)."}]}, {"charge": 1, "method": "HSE06", "net_spin_μB": 0, "structure": "One Mo lies in the sheet's middle plane, in a hollow, with 2 Mo at 2.59 and 2.62 Å, 6 Te at 2.69 (×2), 2.72 (×2) and 2.85 (×2) Å and 1 Re at 2.85 Å. One Re lies in the sheet's middle plane, in a hollow, with 3 Mo at 2.58, 2.61 and 2.85 Å and 6 Te at 2.66 (×2), 2.70 (×2) and 2.79 (×2) Å. A site of Mo is empty, and around it Te–Te is 3.39, 3.51, 3.56 (×2), 3.70, 3.80 (×2) and 3.86 (×2) Å, against 3.51 and 3.57 Å in the perfect sheet.", "largest_moments_μB": ["Mo -0.57", "Mo 0.57", "Mo 0.06"], "Bader_charges_e": ["Mo +0.62", "Re +0.05"], "one_electron_levels_in_the_gap_eV": {"HSE06": ["0.19: up, filled, 69% on Mo, 30% on Te", "1.06: up, empty, 61% on Mo, 31% on Te, 8% on Re", "1.13: up, empty, 48% on Mo, 31% on Te, 21% on Re", "1.26: up, empty, 73% on Mo, 24% on Te", "1.36: up, empty, 67% on Mo, 27% on Te, 6% on Re", "0.21: down, filled, 70% on Mo, 30% on Te", "1.06: down, empty, 61% on Mo, 31% on Te, 8% on Re", "1.13: down, empty, 48% on Mo, 31% on Te, 21% on Re", "1.26: down, empty, 73% on Mo, 23% on Te", "1.36: down, empty, 67% on Mo, 27% on Te, 6% on Re"], "r²SCAN+rVV10 with spin–orbit coupling": ["0.15 (×2): filled", "0.61 (×2): empty", "0.67 (×2): empty", "0.80 (×2): empty", "0.83 (×2): empty"]}, "charge_correction_eV": 0.67, "nearest_atoms": ["Mo 1.42 0.28 0.00", "Re -1.44 0.33 0.00", "Mo -1.67 2.90 0.00", "Mo 1.69 2.85 0.00", "Mo -3.75 -0.86 0.00", "Mo 3.77 -0.87 0.00", "Te -1.74 -1.70 1.69", "Te -1.74 -1.70 -1.69", "Te 1.82 -1.72 1.76", "Te 1.82 -1.72 -1.76", "Te 0.00 1.68 1.85", "Te 0.00 1.68 -1.85", "Te -3.39 1.39 1.70", "Te -3.39 1.39 -1.70", "Te 3.43 1.37 1.69", "Te 3.43 1.37 -1.69", "Mo 1.80 -3.80 0.00", "Mo -1.75 -3.81 0.00"], "next_states_found": [{"higher_by_eV": {"HSE06": 0.21}, "net_spin_μB": 2, "structure": "One Mo lies in the sheet's middle plane, in a hollow, with 2 Mo at 2.60 and 2.62 Å, 6 Te at 2.70 (×4) and 2.84 (×2) Å and 1 Re at 2.89 Å. One Re lies in the sheet's middle plane, in a hollow, with 3 Mo at 2.57, 2.66 and 2.89 Å and 6 Te at 2.69 (×4) and 2.76 (×2) Å. A site of Mo is empty, and around it Te–Te is 3.43, 3.54, 3.67 (×2), 3.72, 3.77 (×2) and 3.82 (×2) Å, against 3.51 and 3.57 Å in the perfect sheet. Of the host's atoms, these have drawn together: Mo–Mo from 3.51 to 3.16 Å."}]}, {"charge": 0, "method": "HSE06", "net_spin_μB": 1, "structure": "One Mo lies in the sheet's middle plane, in a hollow, with 2 Mo at 2.59 and 2.62 Å, 6 Te at 2.70 (×4) and 2.84 (×2) Å and 1 Re at 2.87 Å. One Re lies in the sheet's middle plane, in a hollow, with 3 Mo at 2.57, 2.66 and 2.87 Å and 6 Te at 2.67 (×2), 2.69 (×2) and 2.75 (×2) Å. A site of Mo is empty, and around it Te–Te is 3.40, 3.51, 3.59 (×2), 3.71, 3.77 (×2) and 3.83 (×2) Å, against 3.51 and 3.57 Å in the perfect sheet. Of the host's atoms, these have drawn together: Mo–Mo from 3.51 to 3.16 Å.", "largest_moments_μB": ["Mo -0.64", "Mo 0.62", "Mo 0.56", "Re 0.27", "Mo 0.14", "Mo -0.07", "Mo 0.06"], "Bader_charges_e": ["Mo +0.62", "Re +0.02"], "one_electron_levels_in_the_gap_eV": {"HSE06": ["0.25: up, filled, 69% on Mo, 30% on Te", "0.48: up, filled, 50% on Mo, 32% on Te, 18% on Re", "1.17: up, empty, 61% on Mo, 32% on Te, 8% on Re", "1.32: up, empty, 74% on Mo, 23% on Te", "1.46: up, empty, 67% on Mo, 30% on Te", "0.04: down, filled, 58% on Mo, 32% on Te, 10% on Re", "0.23: down, filled, 69% on Mo, 30% on Te", "1.23: down, empty, 63% on Mo, 31% on Te, 5% on Re", "1.35: down, empty, 75% on Mo, 22% on Te", "1.48: down, empty, 65% on Mo, 32% on Te"], "r²SCAN+rVV10 with spin–orbit coupling": ["0.21 (×2): filled", "0.49: filled", "0.73: empty", "0.80: empty", "0.87 (×2): empty", "0.92 (×2): empty"]}, "nearest_atoms": ["Mo 1.43 0.27 0.00", "Re -1.44 0.35 0.00", "Mo -1.65 2.92 0.00", "Mo 1.69 2.85 0.00", "Mo 3.78 -0.88 0.00", "Mo -3.79 -0.89 0.00", "Te -1.76 -1.68 1.70", "Te -1.76 -1.68 -1.70", "Te 0.02 1.64 1.86", "Te 0.02 1.64 -1.86", "Te 1.83 -1.73 1.75", "Te 1.83 -1.73 -1.75", "Te -3.41 1.31 1.67", "Te -3.41 1.31 -1.67", "Te 3.43 1.37 -1.69", "Te 3.43 1.37 1.68", "Mo -1.77 -3.80 0.00", "Mo 1.82 -3.81 0.00"], "next_states_found": [{"higher_by_eV": {"HSE06": 0.17}, "net_spin_μB": 3, "structure": "One Mo lies in the sheet's middle plane, in a hollow, with 2 Mo at 2.59 and 2.62 Å, 6 Te at 2.70 (×4) and 2.85 (×2) Å and 1 Re at 2.89 Å. One Re lies in the sheet's middle plane, in a hollow, with 3 Mo at 2.57, 2.66 and 2.89 Å and 6 Te at 2.67 (×2), 2.70 (×2) and 2.76 (×2) Å. A site of Mo is empty, and around it Te–Te is 3.43, 3.53, 3.68 (×2), 3.70, 3.79 (×2) and 3.84 (×2) Å, against 3.51 and 3.57 Å in the perfect sheet."}, {"higher_by_eV": {"HSE06": 0.18}, "net_spin_μB": 1, "structure": "One Mo lies in the sheet's middle plane, in a hollow, with 2 Mo at 2.59 and 2.62 Å, 6 Te at 2.70 (×4) and 2.85 (×2) Å and 1 Re at 2.89 Å. One Re lies in the sheet's middle plane, in a hollow, with 3 Mo at 2.57, 2.66 and 2.89 Å and 6 Te at 2.67 (×2), 2.69 (×2) and 2.76 (×2) Å. A site of Mo is empty, and around it Te–Te is 3.43, 3.52, 3.68 (×2), 3.70, 3.79 (×2) and 3.84 (×2) Å, against 3.51 and 3.57 Å in the perfect sheet. Its moments are opposed (a broken-symmetry state), so this isn't a true gap between multiplets."}]}, {"charge": -1, "method": "HSE06", "net_spin_μB": 2, "structure": "One Mo lies in the sheet's middle plane, in a hollow, with 2 Mo at 2.60 and 2.62 Å, 6 Te at 2.70 (×4) and 2.84 (×2) Å and 1 Re at 2.85 Å. One Re lies in the sheet's middle plane, in a hollow, with 3 Mo at 2.60, 2.69 and 2.85 Å and 6 Te at 2.67 (×2), 2.69 (×2) and 2.75 (×2) Å. A site of Mo is empty, and around it Te–Te is 3.38, 3.50, 3.59 (×2), 3.69, 3.82 (×2) and 3.84 (×2) Å, against 3.51 and 3.57 Å in the perfect sheet.", "largest_moments_μB": ["Mo 0.78", "Mo 0.63", "Mo -0.62", "Mo 0.60", "Re 0.35", "Mo 0.23", "Mo -0.06"], "Bader_charges_e": ["Mo +0.61", "Re +0.02"], "one_electron_levels_in_the_gap_eV": {"HSE06": ["0.02: up, filled, 58% on Mo, 32% on Te, 10% on Re", "0.25: up, filled, 69% on Mo, 30% on Te", "0.57 (×2): up, filled, 60% on Mo, 29% on Te, 12% on Re", "1.27: up, empty, 70% on Mo, 27% on Te", "1.50: up, empty, 67% on Mo, 30% on Te", "0.08: down, filled, 57% on Mo, 32% on Te, 11% on Re", "0.25: down, filled, 69% on Mo, 30% on Te", "1.29: down, empty, 68% on Mo, 30% on Te", "1.52: down, empty, 66% on Mo, 31% on Te"], "r²SCAN+rVV10 with spin–orbit coupling": ["0.01: filled", "0.24 (×2): filled", "0.55 (×2): filled", "0.86 (×2): empty", "0.98 (×2): empty"]}, "charge_correction_eV": 0.61, "nearest_atoms": ["Mo 1.41 0.28 0.00", "Re -1.43 0.34 0.00", "Mo 1.70 2.86 0.00", "Mo -1.68 2.93 0.00", "Mo 3.76 -0.88 0.00", "Te -1.78 -1.70 1.69", "Te -1.78 -1.70 -1.69", "Mo -3.82 -0.89 0.00", "Te 1.80 -1.72 1.75", "Te 1.80 -1.72 -1.75", "Te 0.01 1.67 1.84", "Te 0.01 1.67 -1.84", "Te -3.39 1.29 1.67", "Te -3.39 1.29 -1.67", "Te 3.43 1.37 1.68", "Te 3.43 1.37 -1.68", "Mo 1.81 -3.80 0.00", "Mo -1.80 -3.82 0.00"], "next_states_found": [{"higher_by_eV": {"HSE06": 0.05}, "net_spin_μB": 0, "structure": "One Mo lies in the sheet's middle plane, in a hollow, with 2 Mo at 2.60 and 2.62 Å, 6 Te at 2.70 (×4) and 2.84 (×2) Å and 1 Re at 2.87 Å. One Re lies in the sheet's middle plane, in a hollow, with 3 Mo at 2.60, 2.68 and 2.87 Å and 6 Te at 2.67 (×2), 2.69 (×2) and 2.74 (×2) Å. A site of Mo is empty, and around it Te–Te is 3.38, 3.50, 3.59 (×2), 3.70, 3.80 (×2) and 3.83 (×2) Å, against 3.51 and 3.57 Å in the perfect sheet. Of the host's atoms, these have drawn together: Mo–Mo from 3.51 to 3.15 Å. Its moments are opposed (a broken-symmetry state), so this isn't a true gap between multiplets."}, {"higher_by_eV": {"HSE06": 0.05}, "net_spin_μB": 2, "structure": "One Mo lies in the sheet's middle plane, in a hollow, with 2 Mo at 2.60 and 2.64 Å, 6 Te at 2.70 (×4) and 2.82 (×2) Å and 1 Re at 2.87 Å. One Re lies in the sheet's middle plane, in a hollow, with 3 Mo at 2.58, 2.66 and 2.87 Å and 6 Te at 2.67 (×2), 2.69 (×2) and 2.75 (×2) Å. A site of Mo is empty, and around it Te–Te is 3.40, 3.47, 3.60 (×2), 3.72, 3.76 (×2) and 3.84 (×2) Å, against 3.51 and 3.57 Å in the perfect sheet. Of the host's atoms, these have drawn together: Mo–Mo from 3.51 to 3.12 Å. Its moments are opposed (a broken-symmetry state), so this isn't a true gap between multiplets."}]}, {"charge": -2, "method": "HSE06", "net_spin_μB": 3, "structure": "One Mo lies in the sheet's middle plane, in a hollow, with 2 Mo at 2.61 and 2.64 Å, 6 Te at 2.70 (×4) and 2.82 (×2) Å and 1 Re at 2.86 Å. One Re lies in the sheet's middle plane, in a hollow, with 3 Mo at 2.61, 2.68 and 2.86 Å and 6 Te at 2.67 (×2), 2.69 (×2) and 2.74 (×2) Å. A site of Mo is empty, and around it Te–Te is 3.37, 3.46, 3.61 (×2), 3.71, 3.79 (×2) and 3.84 (×2) Å, against 3.51 and 3.57 Å in the perfect sheet. Of the host's atoms, these have drawn together: Mo–Mo from 3.51 to 3.10 Å and Mo–Mo from 3.51 to 3.15 Å.", "largest_moments_μB": ["Mo 0.86", "Mo 0.84", "Mo 0.65", "Mo 0.64", "Mo -0.63", "Re 0.33", "Mo 0.26"], "Bader_charges_e": ["Mo +0.61", "Re +0.02"], "one_electron_levels_in_the_gap_eV": {"HSE06": ["0.03: up, filled, 56% on Mo, 33% on Te, 11% on Re", "0.24: up, filled, 69% on Mo, 30% on Te", "0.48: up, filled, 73% on Mo, 26% on Te", "0.55 (×2): up, filled, 61% on Mo, 29% on Te, 11% on Re", "1.57: up, empty, 68% on Mo, 29% on Te", "0.08: down, filled, 58% on Mo, 31% on Te, 11% on Re", "0.28: down, filled, 69% on Mo, 30% on Te", "1.48: down, empty, 59% on Mo, 36% on Te, 5% on Re"], "r²SCAN+rVV10 with spin–orbit coupling": ["0.04: filled", "0.25 (×2): filled", "0.54: filled", "0.58: filled", "0.62: filled", "1.02 (×2): empty"]}, "charge_correction_eV": 2.51, "nearest_atoms": ["Mo 1.42 0.29 0.00", "Re -1.44 0.35 0.00", "Mo -1.64 2.95 0.00", "Mo 1.64 2.89 0.00", "Mo 3.80 -0.86 0.00", "Te -1.77 -1.70 1.69", "Te -1.77 -1.70 -1.69", "Mo -3.82 -0.90 0.00", "Te 0.01 1.64 1.86", "Te 0.01 1.64 -1.86", "Te 1.83 -1.74 1.73", "Te 1.83 -1.74 -1.73", "Te -3.39 1.29 1.66", "Te -3.39 1.29 -1.66", "Te 3.42 1.38 1.67", "Te 3.42 1.38 -1.67", "Mo -1.80 -3.82 0.00", "Mo 1.84 -3.83 0.00"], "next_states_found": [{"higher_by_eV": {"HSE06": 0.01}, "net_spin_μB": 1, "structure": "One Mo lies in the sheet's middle plane, in a hollow, with 2 Mo at 2.61 and 2.64 Å, 6 Te at 2.70 (×4) and 2.82 (×2) Å and 1 Re at 2.86 Å. One Re lies in the sheet's middle plane, in a hollow, with 3 Mo at 2.61, 2.68 and 2.86 Å and 6 Te at 2.67 (×2), 2.69 (×2) and 2.73 (×2) Å. A site of Mo is empty, and around it Te–Te is 3.38, 3.46, 3.61 (×2), 3.71, 3.79 (×2) and 3.84 (×2) Å, against 3.51 and 3.57 Å in the perfect sheet. Of the host's atoms, these have drawn together: Mo–Mo from 3.51 to 3.11 Å and Mo–Mo from 3.51 to 3.15 Å. Its moments are opposed (a broken-symmetry state), so this isn't a true gap between multiplets."}]}], "lowest_neutral_shapes_of_the_search": [{"method": "r²SCAN+rVV10, roughly, in the small cell", "above_the_lowest_eV": 0.0, "net_spin_μB": 1, "structure": "One Mo lies in the sheet's middle plane, in a hollow, with 2 Mo at 2.61 and 2.66 Å, 6 Te at 2.69 (×2), 2.72 (×2) and 2.84 (×2) Å and 1 Re at 2.86 Å. One Re lies in the sheet's middle plane, in a hollow, with 3 Mo at 2.60, 2.67 and 2.86 Å and 6 Te at 2.67 (×2), 2.70 (×2) and 2.76 (×2) Å. A site of Mo is empty, and around it Te–Te is 3.40, 3.53, 3.60 (×2), 3.71, 3.79 (×2) and 3.85 (×2) Å, against 3.54 and 3.59 Å in the perfect sheet. Of the host's atoms, these have drawn together: Mo–Mo from 3.54 to 3.18 Å and Mo–Mo from 3.54 to 3.19 Å."}, {"method": "r²SCAN+rVV10, roughly, in the small cell", "above_the_lowest_eV": 0.39, "net_spin_μB": 3, "structure": "One Re lies in the sheet's middle plane, in a hollow, with 3 Mo at 2.54 Å and 6 Te at 2.69 Å. Of the host's atoms, these have drawn together: Mo–Mo from 3.54 to 3.14 Å (×4), Mo–Mo from 3.54 to 3.17 Å and Mo–Mo from 3.54 to 3.18 Å."}, {"method": "r²SCAN+rVV10, roughly, in the small cell", "above_the_lowest_eV": 0.75, "net_spin_μB": 5, "structure": "One Mo lies in the sheet's middle plane, in a hollow, with 2 Mo at 2.66 Å, 6 Te at 2.69 (×2), 2.74 (×2) and 2.85 (×2) Å and 1 Re at 2.91 Å. One Re lies in the sheet's middle plane, in a hollow, with 3 Mo at 2.63, 2.69 and 2.91 Å and 6 Te at 2.66 (×2), 2.71 (×2) and 2.76 (×2) Å. A site of Mo is empty, and around it Te–Te is 3.45, 3.64, 3.68, 3.77 (×2), 3.81 (×2) and 3.87 (×2) Å, against 3.54 and 3.59 Å in the perfect sheet. Of the host's atoms, these have drawn together: Mo–Mo from 3.54 to 3.12 Å, Mo–Mo from 3.54 to 3.15 Å and Mo–Mo from 3.54 to 3.17 Å."}, {"method": "r²SCAN+rVV10, roughly, in the small cell", "above_the_lowest_eV": 0.99, "net_spin_μB": 1, "structure": "One Mo lies 0.14 Å from the sheet's middle plane, in a hollow, with 1 Re at 2.45 Å, 2 Mo at 2.56 Å and 6 Te at 2.65, 2.70 (×2), 2.79, 2.82 and 2.85 Å. One Re lies 0.24 Å along the normal and 0.62 Å sideways from a site of Mo, with 4 Mo at 2.45, 3.05, 3.22 and 3.36 Å and 5 Te at 2.58 (×2), 2.72, 2.90 and 2.97 Å. From it, that site's other neighbours are 1 Te at 3.59 Å. Of the host's atoms, these have drawn together: Mo–Mo from 3.54 to 3.14 Å."}], "run_times": ["r²SCAN+rVV10 single point in our DFT code (36 atoms): 14 s on 4 vCPUs (AMD EPYC).", "r²SCAN+rVV10 rough relaxations of the search, up to eight in turn, in our DFT code, 23 runs (37 atoms): 62 to 2,377 s each on 4 vCPUs (AMD EPYC 9755).", "relaxations with a learned potential, and not DFT (37 atoms): 8 s on one shared H100.", "r²SCAN+rVV10 single point in our DFT code, 7 runs (108 to 109 atoms): 43 to 343 s each on 16 vCPUs (AMD EPYC, AMD EPYC 9755, Intel Xeon 6975P-C, Intel Xeon Platinum 8488C).", "r²SCAN+rVV10 relaxation in our DFT code, 17 runs (109 atoms): 150 to 1,119 s each on 16 vCPUs (AMD EPYC 9755, Intel Xeon 6975P-C, Intel Xeon Platinum 8488C).", "HSE06 single point in our DFT code (108 atoms): 14 s on one H100.", "HSE06 relaxation in our DFT code, 17 runs (109 atoms): 15 to 56 s each on one H100.", "HSE06 search for a lower electronic state in our DFT code, 5 runs (109 atoms): 61 to 76 s each on one H100.", "r²SCAN+rVV10 search for a lower electronic state in our DFT code, 6 runs (109 atoms): 737 to 1,197 s each on 16 vCPUs (AMD EPYC 9755).", "screened hybrid single point in our DFT code (108 atoms): 31 s on one H200.", "screened hybrid single point with a search for a lower electronic state in our DFT code, 5 runs (109 atoms): 151 to 187 s each on one H100.", "rev-vdW-DF2 single point in our DFT code (108 atoms): 26 s on 16 vCPUs (AMD EPYC).", "rev-vdW-DF2 relaxation with a search for a lower electronic state in our DFT code, 5 runs (109 atoms): 176 to 536 s each on 16 vCPUs (AMD EPYC 9755, Intel Xeon 6975P-C, Intel Xeon Platinum 8375C).", "r²SCAN+rVV10 spin–orbit single point in our DFT code (108 atoms): 15 s on one H200.", "r²SCAN+rVV10 spin–orbit single point with a search for a lower electronic state in our DFT code, 5 runs (109 atoms): 24 to 81 s each on one H100."]}